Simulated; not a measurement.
{"material": "Y2MgGe2", "space_group": "P4/mbm (127)", "method": "Plane-wave PAW DFT in our DFT code, on a perfect, fully ordered crystal, which may really be disordered, or stable only at another pressure or temperature. The main method, r²SCAN, relaxed it at 0 K within its space group, and searched its primitive cell for a lower electronic or magnetic state. Its Fermi surface is in r²SCAN, PBEsol, LAK (the meta-GGA of Lebeda, Aschebrock and Kümmel), HSE06 and r²SCAN with spin–orbit coupling, all from that structure and any moments, with no further search. Spin–orbit coupling is left out unless it's named. The interpolated bands were cut into sheets at a row of energies, for a thermal mean at 295 K, and Chambers's formula was summed over the electrons' semiclassical orbits on them, without magnetic breakdown. Except in any section on phonons, the scattering isn't calculated. Every state is assumed to have either the same mean free path λ or the same relaxation time, whose size then cancels from the weak-field Hall coefficient.", "definitions": "The Hall tensor R is that of E = (R B) × J, and is negative for electrons. Its mean is a third of its trace. The Hall density is 1/|eR|, from that mean, and counts the carriers only for a single round pocket. ρλ is the resistivity times an equal path, and its mean is that of the mean conductivity. The Hall mobility is the size of the mean R over the mean resistivity, so in an anisotropic metal it mixes directions. It's left out where the anisotropy is extreme, or puts it above the mobility for every choice of axes. The ballistic conductance is per area of the named plane. x lies along a, y in the plane of a and b, and z at right angles to both.", "tests": "Our tests, as shares of a Hall tensor's largest component (or of 0.5e-10 m³/C, if that is more), for assumed scattering: in the main method, finer meshes and sheets moved about 4,000 metals' tensors at 0 K by a median 0.3%, about one in 100 by over 10%, and the worst by 56%. Our own sum over the triangles stands in for the orbits where the usual sheets failed, where ρλ differs over tenfold between directions, or where the tensors at 0 and 295 K lie very far apart. In PBEsol, VASP with BoltzTraP2 repeated 131 cells of up to 8 atoms within a median 2.5% for equal paths and 5% for equal times, though a tenth were over about 20% off, and the worst 73%. The finer settings moved the mean transverse magnetoresistance at 100 T nm by a median 0.3% of itself and up to 20%, where it's over 0.001%. HSE06's k-mesh is twice as coarse as the others', and neither it nor the phonons' meshes were tested.", "lab_check": "Our Hall coefficients missed their lab check, which was fixed beforehand for equal paths. In 15 nonmagnetic compounds at room temperature, two of them silicides and none an aluminide, the main method's differed from the measured ones by a median 59%, with one sign wrong, and 5 of 14 elements' signs were wrong too. For equal times the compounds' differed by 57%, with no sign wrong. With the phonons' own scattering they differed by 39%, with no sign wrong, in the 14 that gave a value. Most of the measurements are of films or were read off figures, and three doubtful ones were left out. Other studies of three of our worst misses, which we looked for only afterwards, differ from those used by up to tenfold and lie nearer to ours, so these figures may overstate our errors up to twofold.", "doubts": ["Some of these results are doubtful; see the notes after them."], "with_the_phonons'_scattering": "Its phonons weren't calculated, so its stability is unchecked too.", "Hall_coefficient_at_295_K_for_assumed_scattering_1e-10_m3_C": {"r²SCAN": {"equal_mean_free_paths": {"field along a": -3.08, "field along c": 18.0, "mean": 3.95}, "equal_relaxation_times": {"field along a": -1.98, "field along c": 19.0, "mean": 5.03}}, "PBEsol": {"equal_mean_free_paths": {"field along a": -1.82, "field along c": 17.3, "mean": 4.54}, "equal_relaxation_times": {"field along a": 0.556, "field along c": 18.2, "mean": 6.42}}, "LAK": {"equal_mean_free_paths": {"field along a": -2.99, "field along c": 18.2, "mean": 4.05}, "equal_relaxation_times": {"field along a": -1.16, "field along c": 20.1, "mean": 5.91}}, "HSE06": {"equal_mean_free_paths": {"field along a": -3.24, "field along c": 18.5, "mean": 4.01}, "equal_relaxation_times": {"field along a": -2.5, "field along c": 19.1, "mean": 4.69}}, "r²SCAN with spin–orbit coupling": {"equal_mean_free_paths": {"field along a": -3.26, "field along c": 19.1, "mean": 4.2}, "equal_relaxation_times": {"field along a": -1.79, "field along c": 20.4, "mean": 5.62}}}, "its_mean_for_equal_paths": {"sign": "All 5 methods with a value have it positive, though they share that assumption.", "range_across_methods_1e-10_m3_C": 0.59, "as_percent_of_their_mean_size": 14.0}, "from_that_mean": {"r²SCAN": {"sign": "as of holes", "Hall_density_1e22_per_cm3": 1.58, "Hall_density_per_atom": 0.354, "Hall_mobility_for_each_nm_of_path_cm2_V_s": 1.12}, "PBEsol": {"sign": "as of holes", "Hall_density_1e22_per_cm3": 1.37, "Hall_density_per_atom": 0.308, "Hall_mobility_for_each_nm_of_path_cm2_V_s": 1.44}, "LAK": {"sign": "as of holes", "Hall_density_1e22_per_cm3": 1.54, "Hall_density_per_atom": 0.344, "Hall_mobility_for_each_nm_of_path_cm2_V_s": 1.16}, "HSE06": {"sign": "as of holes", "Hall_density_1e22_per_cm3": 1.56, "Hall_density_per_atom": 0.348, "Hall_mobility_for_each_nm_of_path_cm2_V_s": 1.13}, "r²SCAN with spin–orbit coupling": {"sign": "as of holes", "Hall_density_1e22_per_cm3": 1.49, "Hall_density_per_atom": 0.333, "Hall_mobility_for_each_nm_of_path_cm2_V_s": 1.18}}, "by_band_in_r²SCAN_for_equal_paths": {"about": "The bands near the Fermi level, upwards in energy, but for those with next to no part. Two that a screw axis sticks together on a face of the zone count as one.", "bands": [{"percent_of_the_conductivity": 50.1, "part_of_the_mean_Hall_coefficient_1e-10_m3_C": 12.8}, {"percent_of_the_conductivity": 49.9, "part_of_the_mean_Hall_coefficient_1e-10_m3_C": -8.8}]}, "magnetoresistance": {"about": "The rise of the resistivity in a field, in % and to no finer than 0.001, for equal paths. It depends only on the field times the path. A mean is over fields and currents along x, y and z. These values have no lab check.", "transverse_mean": {"r²SCAN": {"100 T nm": 2.3, "1000 T nm": 64.0}, "PBEsol": {"100 T nm": 2.2, "1000 T nm": 59.0}, "LAK": {"100 T nm": 2.4, "1000 T nm": 65.0}, "HSE06": {"100 T nm": 2.3, "1000 T nm": 64.0}, "r²SCAN with spin–orbit coupling": {"100 T nm": 2.9, "1000 T nm": 73.0}}, "longitudinal_mean": {"r²SCAN": {"100 T nm": 1.0, "1000 T nm": 18.0}, "PBEsol": {"100 T nm": 1.1, "1000 T nm": 18.0}, "LAK": {"100 T nm": 1.0, "1000 T nm": 18.0}, "HSE06": {"100 T nm": 1.0, "1000 T nm": 18.0}, "r²SCAN with spin–orbit coupling": {"100 T nm": 0.89, "1000 T nm": 16.0}}, "in_r²SCAN_at_100_T_nm": {"field along x": {"current along x": 1.4, "current along y": 3.1, "current along z": 2.6}, "field along y": {"current along x": 3.1, "current along y": 1.4, "current along z": 2.6}, "field along z": {"current along x": 1.1, "current along y": 1.1, "current along z": 0.29}}}, "Fermi_surface": {"r²SCAN": {"rho_lambda_1e-16_ohm_m2": {"along a": 46.3, "along c": 23.7, "mean": 35.1}, "mean_speed_1e5_m_s": 5.22, "ballistic_conductance_1e15_S_m2": {"(001)": 0.262, "(100)": 0.175, "(110)": 0.166, "(101)": 0.252, "(111)": 0.242}}, "PBEsol": {"rho_lambda_1e-16_ohm_m2": {"along a": 41.4, "along c": 21.4, "mean": 31.6}, "mean_speed_1e5_m_s": 4.65, "ballistic_conductance_1e15_S_m2": {"(001)": 0.293, "(100)": 0.197, "(110)": 0.191, "(101)": 0.28, "(111)": 0.269}}, "LAK": {"rho_lambda_1e-16_ohm_m2": {"along a": 46.0, "along c": 23.7, "mean": 35.0}, "mean_speed_1e5_m_s": 5.42, "ballistic_conductance_1e15_S_m2": {"(001)": 0.262, "(100)": 0.176, "(110)": 0.166, "(101)": 0.253, "(111)": 0.243}}, "HSE06": {"rho_lambda_1e-16_ohm_m2": {"along a": 47.3, "along c": 23.8, "mean": 35.6}, "mean_speed_1e5_m_s": 5.93, "ballistic_conductance_1e15_S_m2": {"(001)": 0.259, "(100)": 0.171, "(110)": 0.163, "(101)": 0.25, "(111)": 0.239}}, "r²SCAN with spin–orbit coupling": {"rho_lambda_1e-16_ohm_m2": {"along a": 47.0, "along c": 23.8, "mean": 35.5}, "mean_speed_1e5_m_s": 5.17, "ballistic_conductance_1e15_S_m2": {"(001)": 0.26, "(100)": 0.172, "(110)": 0.163, "(101)": 0.25, "(111)": 0.24}}}, "at_0_K": {"Hall_coefficient_1e-10_m3_C": {"r²SCAN": {"equal_mean_free_paths": {"field along a": -3.09, "field along c": 17.9, "mean": 3.92}, "equal_relaxation_times": {"field along a": -2.5, "field along c": 19.1, "mean": 4.69}}}, "largest_change_of_a_component_with_finer_meshes_and_sheets_in_r²SCAN": {"equal_mean_free_paths": {"1e-10_m3_C": 0.01, "percent_of_the_largest_component": 0.1}, "equal_relaxation_times": {"1e-10_m3_C": 0.006, "percent_of_the_largest_component": 0.0}}}, "copper_calculated_likewise": {"Hall_coefficient_at_295_K_1e-10_m3_C": {"with_the_phonons'_scattering": {"r²SCAN": -0.399, "PBEsol": -0.389, "RPBE": -0.477}, "equal_mean_free_paths": {"r²SCAN": -0.357, "PBEsol": -0.358, "LAK": -0.35, "HSE06": -0.375}, "equal_relaxation_times": {"r²SCAN": -0.452, "PBEsol": -0.453, "LAK": -0.444, "HSE06": -0.472}}, "transverse_magnetoresistance_at_100_T_nm_percent": {"r²SCAN": 0.027, "PBEsol": 0.027, "LAK": 0.027, "HSE06": 0.028}}, "structure_in_r²SCAN": {"conventional_cell": {"lengths_A": [7.2569, 7.2569, 4.2483], "angles_deg": [90.0, 90.0, 90.0]}, "primitive_vectors_A": [[7.2569, 0.0, 0.0], [0.0, 7.2569, 0.0], [0.0, 0.0, 4.2483]], "fractional_sites": [["Y", 0.1779, 0.6779, 0.0], ["Y", 0.8221, 0.3221, 0.0], ["Y", 0.3221, 0.1779, 0.0], ["Y", 0.6779, 0.8221, 0.0], ["Mg", 0.0, 0.0, 0.5], ["Mg", 0.5, 0.5, 0.5], ["Ge", 0.3773, 0.8773, 0.5], ["Ge", 0.6227, 0.1227, 0.5], ["Ge", 0.1227, 0.3773, 0.5], ["Ge", 0.8773, 0.6227, 0.5]]}, "notes_on_the_results": {"doubts": ["In r²SCAN its bands' parts of the mean Hall coefficient for equal paths nearly cancel, so unequal scattering could change even its sign."]}, "run_times": ["r²SCAN relaxation of the crystal, with a search for lower electronic states, in our DFT code (10 atoms): 118 s on 32 vCPUs (AMD EPYC 9755).", "r²SCAN Fermi sheets at 295 K, with their orbits in a magnetic field, in our DFT code (10 atoms): 198 s on 16 vCPUs (Intel Xeon).", "r²SCAN Fermi sheets at 0 K, with their orbits in a magnetic field, in our DFT code, 2 runs (10 atoms): 44 to 49 s each on 16 vCPUs (Intel Xeon).", "PBEsol Fermi sheets at 295 K, with their orbits in a magnetic field, in our DFT code (10 atoms): 95 s on 16 vCPUs (Intel Xeon).", "LAK Fermi sheets at 295 K, with their orbits in a magnetic field, in our DFT code (10 atoms): 145 s on 16 vCPUs (Intel Xeon).", "HSE06 Fermi sheets at 295 K, with their orbits in a magnetic field, in our DFT code (10 atoms): 175 s on 16 vCPUs (Intel Xeon).", "r²SCAN with spin–orbit coupling Fermi sheets at 295 K, with their orbits in a magnetic field, in our DFT code (10 atoms): 158 s on 16 vCPUs (Intel Xeon)."]}